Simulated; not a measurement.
{"formula": "V5GeSi2", "space_group": "I4/mcm", "property": "optical response and colour of a metal", "method": {"name": "r²SCAN", "program": "dft", "known_error": "In our tests on 21 metals, its reflectance near 633 nm missed the measured one by 4 percentage points in the median, but by 19 to 28 in copper, TiN and AuAl₂, and in an earlier test by 38 in VN."}, "notes": ["The spectrum is that of independent particles, without local fields or spin–orbit coupling. The free electrons' damping isn't calculated, but taken as 0.1 eV. The transitions between bands are smeared by 0.1 eV, and their lifetimes, which would smooth peaks and dips, are left out.", "A reflectance is a flat surface's at normal incidence, and the colour is that of its mirror reflection in daylight. They and ε are means over polarisations. The film is free-standing and has that mean ε, and the sunlight is AM1.5G. The sphere is far smaller than the wavelength, and a value for a range is a mean over photon energy.", "The lowest plasmon is taken as the first energy at which ε₁ rises through zero with an ε₂ under 2, or under 5 if that zero is sharp. The strongest peak of energy loss can lie far higher. Over 8 eV ε₁ often grazes zero, so the plasmon can be many eV wide, and another zero could have counted. Its energy hasn't been tested against measurement."], "structure": {"cell": {"a": 6.197, "c": 11.032}, "sites": [["V", "4c", 0, 0, 0], ["V", "16l", 0.1642, 0.6642, 0.15], ["Ge", "4a", 0, 0, 0.25], ["Si", "8h", 0.367, 0.867, 0]], "relaxed_in": "r²SCAN", "starting_structure": "a calculated one from the Alexandria database"}, "values": {"unscreened_plasma_energy_of_free_electrons_eV": 3.06, "polarisation_of_plasmon_and_onset": "none, as they are those of the mean ε", "lowest_plasmon_eV": 20.58, "interband_onset_eV": null, "reflectance_percent": {"450 nm": 49, "550 nm": 52, "633 nm": 54, "650 nm": 54}, "permittivity_at_633_nm": {"ε1": 0.75, "ε2": 21}, "interband_ε2": {"0.5 eV": 72, "0.75 eV": 56, "1 eV": 41, "1.25 eV": 29, "1.5 eV": 25, "2 eV": 20, "3 eV": 14, "5 eV": 8.1}, "colour_CIELAB": {"L*": 77, "a*": 0, "b*": 3, "C*": 3}, "sunlight_absorbed_by_an_opaque_piece_percent": 42, "daylight_through_a_10_nm_film_percent": 24, "width_of_hyperbolic_range_eV": 0.0, "absorption_of_a_small_sphere_in_water_um2_per_um3": {"400 to 700 nm": 15, "700 to 1350 nm": 5.1}, "mean_interband_ε2_from_800_to_2500_nm": 43}, "ground_state": {"method": "r²SCAN", "program": "dft", "energy_above_hull_meV_per_atom": 33, "magnetic_order": "none"}, "notes_on_the_results": {"notes": ["The free electrons' plasma energy is 3.06 eV (3.1 across c and 3.0 along c). The mean ε₁ first rises through zero at 1.81 eV, but with an ε₂ of 22 that is too damped to count as a plasmon. The lowest zero that is sharp, or has little loss, is the plasmon at 20.58 eV.", "Up to 8 eV, the mean ε₂ of the transitions between bands has a local peak of 10 at 7.2 eV. It is already over 1 at 0.3 eV, the lowest energy that is looked at, so no onset is given. A clear window, in which it stays under 1 just above the plasmon, is looked for only where the plasmon lies under 5 eV.", "The absorption of a small sphere of it in water has no strong, clear peak between 0.5 and 5 eV, but rises to 55 μm² per μm³ by 5 eV. The sphere's plasmon needs ε₁ near −3.5 and a small ε₂.", "From 4.19 eV to 5.00 eV, ε₁ is negative for one polarisation and positive for another, and that is the widest of several such stretches. But to count as hyperbolic it has to be larger in size than ε₂ in both, and no such range is 0.05 eV wide. Within that stretch it comes nearest at 4.40 eV, where ε is −1.7 + 10i across c and 1.4 + 10i along c."]}, "run_times": {"this_property": ["r²SCAN single point with independent-particle optics (16 atoms, 288 k-points, 144-point k-mesh for the optics, 207 bands, k·p interpolation between the k-points): 93 s on 4 vCPUs (AMD EPYC)."]}}